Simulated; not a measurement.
{"formula": "CmSeI", "space_group": "Pmmn", "property": "relaxed structure and formation energy", "method": {"name": "r²SCAN+rVV10", "program": "dft", "known_error": "On compounds of Pa to Cm in our tests, with or without rVV10, it missed over 50 measured formation enthalpies by 0.07 to 0.08 eV per atom and 147 volumes by 2.2% on average."}, "notes": ["DFT took every step of the relaxation. No distortion of lower symmetry was looked for, except any that an order of spins or orbitals brings, so the crystal may be unstable against one.", "The values with spin–orbit coupling rest on a further run, with no atom moved and the spins started along c. All the others leave it out. With Pa to Cm we haven't tested the coupling's effect on the formation energy against measurement, and it can differ much between functionals and between programs.", "The hull is built from a list of measured and predicted phases of these elements, in the same method. Most of those were relaxed by a learned potential and then loosely by DFT, which in a few left the potential's cell as it was.", "In our tests the cohesive energies of Th to Cm missed by up to 1 eV per atom.", "The density takes Cm's mass number as 247.", "Nearly all the compounds of Cm from which the hull is built are copies of like elements' compounds, so a missing competing phase is likelier than usual.", "Curium has no stable isotope, so this crystal is radioactive.", "Its gap is called direct or indirect in the zone of the magnetic cell, which is twice as large as the crystal's primitive cell and folds its bands.", "The gap in r²SCAN+rVV10 is typically 20 to 30% too narrow, by our tests.", "With spin–orbit coupling a gap in r²SCAN+rVV10 is usually too narrow, so it needn't be nearer the real one than the gap without.", "r²SCAN+rVV10 can choose the wrong magnetic order, or give one to a crystal that really has none."], "values": {"formation_energy_eV_per_atom": -1.807, "energy_above_hull_meV_per_atom": 26, "cohesive_energy_eV_per_atom": 4.57, "band_gap_eV": 2.44, "gap_is_direct": false, "least_direct_gap_eV": 2.54, "density_g_per_cm3": 6.83, "volume_Å3_per_atom": 36.7, "magnetic_order": "antiferromagnetic", "kind_of_order_is_decided_in_this_method": true, "net_moment_μB_per_formula_unit": 0.0, "formation_energy_with_spin_orbit_eV_per_atom": -1.778, "band_gap_with_spin_orbit_eV": 2.21, "dimensions_of_bonding": 2, "is_polar": false, "nearest_neighbours_Å": {"Cm–Se": 2.89, "Cm–I": 3.09}, "neighbours": {"Cm": "4 Se (2 at 2.89 and 2 at 2.92 Å) and 2 I at 3.09 Å [CmSe₄I₂ octahedron, angles 85 to 96°]", "Se": "4 Cm (2 at 2.89 and 2 at 2.92 Å)", "I": "2 Cm at 3.09 Å (89° apart)"}, "lowest_mixture_of_other_formulas": [{"formula": "Cm2Se3", "space_group": "Pnma", "share_of_atoms": 0.556, "formation_energy_eV_per_atom": -2.073, "structure_is_by_analogy": true}, {"formula": "CmI3", "space_group": "Cmcm", "share_of_atoms": 0.444, "formation_energy_eV_per_atom": -1.534, "structure_is_by_analogy": true}], "energy_above_that_mixture_meV_per_atom": 26}, "structure": {"origin_choice": 2, "cell": {"a": 4.339, "b": 5.724, "c": 8.865}, "sites": [["Cm", "2a", 0.25, 0.25, 0.1324], ["Se", "2b", 0.25, 0.75, 0.0876], ["I", "2b", 0.25, 0.75, 0.6198]], "relaxed_in": "r²SCAN+rVV10", "before_relaxation": {"source": "a guess, made by putting other elements into another crystal's structure, with its cell estimated from like compounds, by learned potentials and a fit to DFT's volumes", "space_group": "Pmmn", "origin_choice": 2, "cell": {"a": 4.304, "b": 5.705, "c": 9.718}, "sites": [["Cm", "2a", 0.25, 0.25, 0.1208], ["Se", "2b", 0.25, 0.75, 0.0773], ["I", "2b", 0.25, 0.75, 0.6532]]}}, "notes_on_the_results": {"notes": ["Through its 4 Se and 2 I, Cm shares edges with 6 Cm, and corners with 2 Cm (Cm–Se–Cm 164°).", "The strongest bonds, judged by their lengths, form layers, and the shortest contact between those is I–I at 4.17 Å.", "The formation energy is relative to antiferromagnetic distorted double hcp Cm, trigonal Se and solid I₂.", "Another structure of this formula, one built by analogy with a form of SmSI, in space group R-3m, lies 21 meV per atom above the crystal."]}, "run_times": {"relaxation_and_ground_state": ["r²SCAN+rVV10 single point, 12 runs (spin-polarised): from 37 s (6 atoms, 36 k-points, light settings) to 79 s (6 atoms, 140 k-points, light settings) on 4 vCPUs (Intel Xeon), summing to 12 min.", "r²SCAN+rVV10 single point, 3 runs (12 atoms, spin-polarised, light settings): from 27 s (70 k-points) to 38 s (72 k-points) on 16 vCPUs (Intel Xeon), summing to 98 s.", "r²SCAN+rVV10 relaxation, 4 runs (6 atoms, spin-polarised): from 3.2 min (48 k-points, 4 steps) to 9.6 min (40 k-points, 11 steps) on 4 vCPUs (Intel Xeon), summing to 23 min.", "r²SCAN+rVV10 relaxation, 3 runs (spin-polarised): from 47 s (6 atoms, 180 k-points, 2 steps) to 2.6 min (12 atoms, 108 k-points, 4 steps) on 16 vCPUs (Intel Xeon), summing to 4.6 min.", "r²SCAN+rVV10 single point with band energies, 4 runs (12 atoms, spin-polarised): from 39 s (16 k-points, bands at 14 k-points) to 2.2 min (108 k-points, bands at 81 k-points) on 16 vCPUs (Intel Xeon), summing to 5.6 min.", "r²SCAN+rVV10+SOC single point with band energies, 2 runs (12 atoms, 16 k-points): 5.8 min (bands at 14 k-points) and 23 min (with a search for the band edges over many further k-points) on 16 vCPUs (Intel Xeon).", "Together these used 13 vCPU-hours."]}}